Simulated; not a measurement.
{"material": "amorphous SiO₂/largely crystalline HfO₂ with an oxide layer of 50% Nd and 50% P", "family": "dipole layers between amorphous silica and largely crystalline hafnia", "design": {"dopant": "Nd", "codopant": "P", "share": 50}, "added_cations_1e14_per_cm2": {"Nd": 3.63, "P": 3.63}, "method": "Learned potentials made this structure. NEP89 quenched the two films, and PET-MAD relaxed them, and then, with every mass set to 25 u, melted the middle of the stack at 5000 K, held it at 3200 K for 4.5 ps, cooled it to 1400 K in 9 ps and then to 100 K, and relaxed it. r²SCAN in our DFT code at 500 eV (PAW, Γ point, dipole correction) then relaxed it for up to 12 steps, towards 0.12 eV/Å. Atoms tagged 0 stayed where the potentials put them, and those tagged 2 moved as one body. The undoped stacks' and crystalline oxides' values were calculated beforehand in our DFT code, with the same PAW files. A threshold shift is the vacuum step of a blank, which is the same stack with a layer of HfO₂, less this stack's. The learned potential is poor for open 4f shells, so it melted La in place of Nd, and only the DFT relaxation tells the two apart. There Nd is trivalent, with its 4f electrons held in the core, so their levels are left out of the gap. In trials with P alone, no chain of bonds joined the silica to the hafnia in 3 of 16 cells. The shift of such a cell is that of two separate faces with the oxide between them, and not of a bonded gate stack.", "check_against_measurements": "This method missed its check: for six elements, differences between mean shifts were 0.32 V off, where 0.25 was allowed and predicting no change gives 0.44. That supports a large change's direction, and not its size. The other quantities are unchecked. No measured shift was compared for Nd. No measured shift was compared for P.", "limits": "There is no silicon channel, gate metal or fixed charge, and the layer was put at the interface by hand. The potentials have no explicit long-range electrostatics. PET-MAD's energies favour large dipoles more than r²SCAN's do, so it probably exaggerates differences between layers. The slab's free faces can set its gap. The melt's height is fixed by an assumed volume for each oxide, which the added thickness mostly repeats.", "note": "This is one small glass. Its step scatters from glass to glass by 0.6 to 1.2 V, depending on the layer, so only the mean of many is a prediction. A state's shares are as our DFT code divides it among the atoms, and another division would give other shares.", "caution": "Some of these results are doubtful; see the notes after them.", "zero_of_the_shifts": "The blank only adds HfO₂ to HfO₂, which should shift nothing, yet its vacuum step lies 0.26 ± 0.05 V from that of the stack with no layer, for an unknown cause. So the zero of these shifts is unsure by about that much, and those from the blank were mostly more negative than the measured ones.", "threshold_shift_of_all_cells_V": {"mean": -0.519, "standard_error": 0.081, "cells": 128, "mean_from_the_stack_with_no_layer": -0.254}, "r2SCAN": {"vacuum_step_hafnia_less_silica_eV": 0.954, "slab_gap_eV": 1.911, "highest_filled_state_shares": {"O": 0.95, "Si": 0.0, "Hf": 0.04, "P": 0.0, "Nd": 0.0}, "lowest_empty_state_shares": {"O": 0.51, "Si": 0.49, "Hf": 0.0, "P": 0.0, "Nd": 0.0}, "threshold_shift_V": -2.244, "largest_force_left_eV_per_angstrom": 0.11, "dopants": {"Nd": {"effective_coordination_number": 5.64, "oxygen_bond_angstrom": 2.367, "share_of_its_oxygens_on_Si": 0.18, "share_of_its_oxygens_on_Hf": 0.64}, "P": {"effective_coordination_number": 3.93, "oxygen_bond_angstrom": 1.536, "share_of_its_oxygens_on_Si": 0.19, "share_of_its_oxygens_on_Hf": 0.56}}, "Si_O_Si_bridges": 44, "oxygens_on_one_Si": 7, "O_O_bonds": 0}, "structure_from_the_learned_potentials": {"cell_angstrom": [10.5, 10.5, 30.0], "elements": "O Si O Si O O O Si Si Si Si O O O O O O O Si O O O O O O O O Si Si O O O Si Si Si Si O O O O O Si O Si Si O O Si O O O Si Si Si O O Si O O O O O O O O O O Si Si O O Si O O O Hf Hf O O O O Hf Hf O O Hf O O O Hf Hf O Hf O O O O O O Hf Hf Hf O Hf Hf O O O O O O O O O Hf Hf Hf O O O O Hf Hf O O O Hf O O Hf O Hf Hf O Hf O O O O Hf O O O O P O Nd O O O Nd O O Nd O O O O O P O O Nd O P O O P", "tags": "000111001000100001110011001000101100001100001110000111111100111110111110122111221122221221111121112222111211111111122221222222111121212122122222111111111111111111111111", "positions_angstrom": [[5.39, 8.342, 5.838], [2.246, 3.444, 5.922], [2.34, 6.485, 7.906], [4.781, 10.09, 11.435], [8.805, 4.912, 10.638], [5.641, 6.513, 13.108], [1.194, 2.421, 5.204], [0.856, 8.887, 6.42], [7.334, 4.435, 10.033], [4.861, 2.137, 6.536], [2.404, 6.354, 6.277], [0.125, 1.775, 7.53], [9.834, 8.475, 12.789], [1.341, 10.381, 5.983], [5.27, 7.155, 8.154], [6.27, 3.005, 6.548], [5.158, 4.375, 8.397], [0.983, 5.34, 11.222], [2.703, 1.692, 10.874], [5.822, 8.521, 14.877], [3.773, 2.955, 5.63], [7.704, 4.504, 8.432], [8.609, 0.32, 13.266], [3.607, 5.703, 11.725], [3.962, 6.274, 5.908], [1.108, 8.76, 8.018], [2.268, 7.562, 10.369], [6.443, 4.4, 7.401], [5.823, 9.786, 6.452], [7.312, 9.922, 5.863], [8.795, 9.87, 10.8], [1.628, 7.661, 5.682], [5.172, 5.339, 12.056], [5.551, 2.142, 13.042], [0.986, 2.712, 8.51], [5.941, 8.342, 9.009], [6.418, 5.698, 6.409], [5.719, 9.681, 8.081], [4.586, 9.075, 12.686], [3.465, 0.208, 10.74], [4.353, 1.982, 8.088], [0.433, 1.247, 6.026], [5.031, 0.62, 5.978], [8.786, 10.09, 6.416], [0.6, 8.146, 13.831], [5.482, 8.97, 10.407], [7.193, 8.636, 12.575], [1.553, 7.498, 8.92], [9.752, 8.802, 6.153], [9.444, 0.815, 5.564], [1.853, 4.984, 5.587], [2.135, 6.439, 11.619], [10.342, 5.224, 10.052], [5.801, 8.164, 13.364], [1.274, 9.49, 14.299], [2.128, 1.867, 12.324], [8.585, 9.402, 12.463], [3.858, 2.846, 10.462], [0.121, 3.906, 9.157], [8.699, 10.322, 8.031], [7.591, 8.135, 9.127], [6.226, 5.416, 10.785], [5.41, 3.838, 12.753], [0.087, 6.664, 9.246], [1.602, 1.774, 9.668], [2.088, 3.343, 7.521], [1.633, 7.174, 12.969], [8.417, 9.475, 9.339], [4.94, 2.991, 9.28], [6.471, 2.975, 10.028], [4.468, 1.729, 14.096], [5.295, 6.881, 6.552], [3.271, 7.497, 17.541], [7.809, 0.533, 24.792], [7.481, 9.283, 22.978], [5.227, 5.78, 20.533], [5.014, 2.51, 20.712], [0.975, 7.679, 21.15], [10.25, 0.538, 24.741], [4.952, 9.289, 22.782], [3.799, 4.046, 20.623], [10.061, 3.064, 16.622], [1.118, 4.033, 23.267], [2.558, 4.032, 24.793], [4.999, 7.538, 24.74], [8.954, 5.783, 24.367], [3.396, 9.609, 19.493], [7.809, 4.033, 24.796], [2.231, 2.283, 22.979], [10.252, 2.407, 20.538], [7.755, 7.673, 18.708], [1.378, 1.886, 19.376], [7.991, 3.918, 19.035], [5.722, 0.532, 21.042], [2.559, 0.532, 24.793], [7.671, 0.694, 15.633], [7.668, 9.044, 17.204], [8.44, 9.629, 19.542], [7.481, 2.284, 22.98], [3.703, 5.782, 24.368], [3.704, 9.281, 24.367], [6.368, 4.034, 23.268], [1.297, 6.057, 19.191], [10.42, 5.761, 20.651], [10.084, 9.208, 20.625], [2.231, 9.283, 22.979], [0.99, 4.005, 21.122], [6.254, 7.48, 21.199], [5.858, 8.451, 18.896], [8.522, 1.898, 19.483], [0.284, 0.516, 21.177], [3.031, 5.124, 16.614], [6.059, 0.817, 17.738], [9.995, 0.874, 17.311], [1.474, 0.532, 17.945], [1.118, 0.533, 23.268], [8.955, 2.284, 24.369], [10.25, 4.038, 24.737], [10.204, 2.29, 22.783], [9.14, 7.283, 20.17], [7.809, 7.533, 24.792], [1.119, 7.533, 23.265], [8.954, 9.283, 24.368], [2.558, 7.532, 24.791], [10.203, 9.292, 22.781], [10.202, 5.792, 22.782], [4.994, 9.121, 20.588], [10.375, 4.959, 15.935], [6.293, 4.015, 21.166], [2.29, 7.854, 19.426], [2.231, 5.782, 22.978], [8.154, 0.317, 17.898], [6.368, 7.533, 23.267], [0.793, 9.289, 18.956], [6.368, 0.532, 23.266], [8.002, 3.577, 16.961], [7.481, 5.782, 22.981], [10.25, 7.538, 24.738], [4.302, 5.547, 18.66], [3.704, 2.282, 24.369], [4.953, 2.289, 22.784], [4.999, 4.037, 24.74], [5.0, 0.535, 24.739], [4.952, 5.792, 22.783], [3.955, 6.115, 17.257], [5.258, 6.376, 16.49], [4.987, 9.23, 16.827], [7.104, 2.264, 13.724], [5.085, 2.916, 16.616], [1.445, 2.354, 16.608], [6.458, 4.587, 15.482], [6.965, 5.74, 19.104], [9.127, 6.723, 17.261], [2.278, 1.094, 14.558], [6.12, 2.964, 18.926], [9.008, 4.293, 20.713], [4.026, 1.928, 18.75], [10.131, 3.746, 18.524], [9.422, 2.228, 14.691], [9.514, 6.242, 15.859], [10.404, 7.3, 15.088], [8.255, 5.949, 15.033], [2.295, 3.959, 18.712], [5.678, 0.926, 11.893], [8.216, 1.345, 14.412], [3.769, 7.304, 20.654], [2.887, 0.01, 16.661], [5.287, 2.146, 17.881]]}, "structure_after_r2SCAN": {"cell_angstrom": [10.5, 10.5, 30.0], "elements": "O Si O Si O O O Si Si Si Si O O O O O O O Si O O O O O O O O Si Si O O O Si Si Si Si O O O O O Si O Si Si O O Si O O O Si Si Si O O Si O O O O O O O O O O Si Si O O Si O O O Hf Hf O O O O Hf Hf O O Hf O O O Hf Hf O Hf O O O O O O Hf Hf Hf O Hf Hf O O O O O O O O O Hf Hf Hf O O O O Hf Hf O O O Hf O O Hf O Hf Hf O Hf O O O O Hf O O O O P O Nd O O O Nd O O Nd O O O O O P O O Nd O P O O P", "tags": "000111001000100001110011001000101100001100001110000111111100111110111110122111221122221221111121112222111211111111122221222222111121212122122222111111111111111111111111", "positions_angstrom": [[5.39, 8.342, 5.838], [2.246, 3.444, 5.922], [2.34, 6.485, 7.906], [4.866, 10.104, 11.43], [8.841, 4.899, 10.632], [5.73, 6.514, 13.008], [1.194, 2.421, 5.204], [0.856, 8.887, 6.42], [7.375, 4.428, 10.03], [4.861, 2.137, 6.536], [2.404, 6.354, 6.277], [0.125, 1.775, 7.53], [9.969, 8.35, 12.68], [1.341, 10.381, 5.983], [5.27, 7.155, 8.154], [6.27, 3.005, 6.548], [5.158, 4.375, 8.397], [1.059, 5.341, 11.178], [2.724, 1.713, 10.863], [6.142, 8.49, 14.783], [3.773, 2.955, 5.63], [7.704, 4.504, 8.432], [8.754, 0.262, 13.036], [3.69, 5.651, 11.636], [3.962, 6.274, 5.908], [1.108, 8.76, 8.018], [2.326, 7.548, 10.324], [6.443, 4.4, 7.401], [5.823, 9.786, 6.452], [7.312, 9.922, 5.863], [8.991, 9.749, 10.712], [1.628, 7.661, 5.682], [5.249, 5.328, 12.008], [5.741, 2.095, 12.858], [0.986, 2.712, 8.51], [5.941, 8.342, 9.009], [6.418, 5.698, 6.409], [5.719, 9.681, 8.081], [4.744, 9.106, 12.696], [3.507, 0.238, 10.823], [4.353, 1.982, 8.088], [0.433, 1.247, 6.026], [5.031, 0.62, 5.978], [8.786, 10.09, 6.416], [0.763, 8.155, 13.714], [5.43, 8.926, 10.381], [7.325, 8.556, 12.389], [1.553, 7.498, 8.92], [9.752, 8.802, 6.153], [9.444, 0.815, 5.564], [1.853, 4.984, 5.587], [2.24, 6.413, 11.571], [10.375, 5.225, 10.066], [5.975, 8.145, 13.285], [1.37, 9.558, 14.055], [2.057, 1.981, 12.244], [8.739, 9.294, 12.355], [3.897, 2.85, 10.457], [0.121, 3.906, 9.157], [8.699, 10.322, 8.031], [7.585, 8.116, 9.074], [6.27, 5.424, 10.713], [5.568, 3.825, 12.671], [0.09, 6.668, 9.241], [1.669, 1.761, 9.606], [2.088, 3.343, 7.521], [1.822, 7.169, 12.913], [8.5, 9.388, 9.295], [4.969, 2.986, 9.28], [6.506, 2.973, 9.995], [4.601, 1.574, 13.782], [5.295, 6.881, 6.552], [3.573, 7.369, 17.102], [8.167, 0.428, 24.362], [7.838, 9.178, 22.549], [5.54, 5.68, 20.113], [5.341, 2.412, 20.286], [1.324, 7.578, 20.727], [10.607, 0.433, 24.311], [5.31, 9.185, 22.352], [4.13, 3.941, 20.242], [10.358, 3.012, 16.303], [1.476, 3.928, 22.838], [2.916, 3.927, 24.364], [5.357, 7.433, 24.311], [9.312, 5.679, 23.938], [3.734, 9.508, 19.003], [8.166, 3.928, 24.366], [2.589, 2.178, 22.55], [10.569, 2.315, 20.15], [8.053, 7.598, 18.385], [1.7, 1.793, 18.999], [8.272, 3.85, 18.697], [6.024, 0.433, 20.592], [2.916, 0.428, 24.364], [7.952, 0.689, 15.399], [8.112, 8.943, 16.881], [8.71, 9.552, 19.254], [7.839, 2.18, 22.55], [4.061, 5.678, 23.939], [4.062, 9.177, 23.937], [6.726, 3.93, 22.839], [1.633, 5.954, 18.774], [10.755, 5.661, 20.238], [10.397, 9.102, 20.234], [2.588, 9.178, 22.549], [1.338, 3.908, 20.684], [6.596, 7.392, 20.751], [6.157, 8.385, 18.482], [8.81, 1.839, 19.126], [0.608, 0.411, 20.744], [3.163, 4.971, 16.303], [6.307, 0.709, 17.37], [10.282, 0.801, 16.998], [1.748, 0.42, 17.614], [1.475, 0.429, 22.838], [9.312, 2.179, 23.939], [10.607, 3.934, 24.308], [10.561, 2.186, 22.354], [9.484, 7.181, 19.779], [8.167, 7.428, 24.363], [1.476, 7.429, 22.836], [9.312, 9.178, 23.938], [2.916, 7.427, 24.362], [10.56, 9.188, 22.352], [10.56, 5.687, 22.352], [5.305, 9.024, 20.177], [10.644, 4.886, 15.547], [6.651, 3.896, 20.712], [2.602, 7.733, 19.015], [2.589, 5.677, 22.549], [8.443, 0.226, 17.582], [6.726, 7.429, 22.838], [1.101, 9.17, 18.562], [6.725, 0.428, 22.837], [8.321, 3.518, 16.614], [7.839, 5.678, 22.552], [10.607, 7.434, 24.308], [4.562, 5.421, 18.256], [4.061, 2.178, 23.94], [5.311, 2.184, 22.355], [5.356, 3.933, 24.31], [5.357, 0.43, 24.31], [5.31, 5.687, 22.354], [4.173, 5.937, 16.844], [5.44, 6.085, 16.008], [5.114, 9.212, 16.625], [7.293, 2.238, 13.514], [5.473, 2.817, 16.154], [1.729, 2.267, 16.239], [6.83, 4.51, 15.163], [7.217, 5.656, 18.724], [9.334, 6.491, 16.999], [2.442, 1.069, 14.353], [6.42, 2.89, 18.484], [9.338, 4.212, 20.335], [4.301, 1.914, 18.272], [10.473, 3.668, 18.171], [9.668, 2.207, 14.336], [9.767, 6.157, 15.573], [10.667, 7.321, 15.0], [8.559, 5.941, 14.662], [2.6, 3.858, 18.409], [5.889, 0.896, 11.674], [8.454, 1.323, 14.162], [4.092, 7.227, 20.24], [3.142, -0.092, 16.299], [5.591, 2.077, 17.446]]}, "notes_on_the_results": {"known_limit": "Where our DFT code holds a lanthanide's 4f shell in the core, it uses pslibrary's PAW files with an added f projector. That projector was set by agreement with VASP, so a repeat in VASP isn't wholly independent. "}, "run_times": ["melt and quench of 2 cells with the learned potential PET-MAD, 64 runs (168 atoms): 2,090 to 5,038 s each on 4 vCPUs (AMD EPYC, Intel Xeon).", "r²SCAN relaxation in our DFT code, 128 runs (168 atoms): 156 to 801 s each on 16 vCPUs (AMD EPYC, Intel Xeon).", "HSE06 single point in our DFT code, 4 runs (168 atoms): 459 to 855 s each on 16 vCPUs (AMD EPYC, Intel Xeon)."]}